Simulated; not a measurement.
{"formula": "HfV3O9", "space_group": "Cc", "property": "infrared spectrum", "method": {"name": "r²SCAN+U (U = 1 eV on V), from the harmonic vibrations at Γ and the Born charges, with those charges from Berry phases, and with the electronic permittivity in HSE06", "program": "dft", "known_error": "In our tests of r²SCAN on 200 measured infrared and Raman lines of 41 crystals, half of the frequencies were within 1.6% and nine in ten within 7%, soft ones worst, but no intensity was compared with a measurement; none of those tests was on a magnet."}, "notes": ["In our tests HSE06's electronic permittivity was 5% below the measured one in MnO, and 7 to 25% below PBEsol+U's in four oxides.", "By symmetry, the optical modes are 37A′ + 38A″, seen in both Raman and infrared spectra.", "Only a few kinds of bond are examined in naming a mode's motion, so it may also stretch others.", "The lines are at their harmonic, transverse frequencies. Stability away from Γ wasn't calculated. Intensities are areas, averaged over directions and for a mole of the formula as it's written. A relative one has the largest as 100. Brackets give the direction of the field that is absorbed. Only the main shares of the kinetic energy are given.", "The values leave out spin–orbit coupling.", "The remaining notes are on the crystal's structure and ground state.", "r²SCAN+U can choose the wrong magnetic order, or give one to a crystal that really has none.", "A U can give moments to a compound with one d electron that really has none, as it does the metal SrVO₃, and VO₂, whose ions really pair."], "caution": "Some of these results are doubtful; see the notes after them.", "values": {"infrared_active_lines": 75, "strongest_line_cm-1": 725, "its_intensity_km_per_mol": 2539, "total_intensity_km_per_mol": 22374, "highest_polar_longitudinal_frequency_cm-1": 1026, "lines": [{"frequency_cm-1": 48, "symmetry": "A′ (⊥ b)", "relative_intensity": 0, "raman_active": true, "kinetic_energy": "O 64%, Hf 27%"}, {"frequency_cm-1": 62, "symmetry": "A″ (∥ b)", "relative_intensity": 0, "raman_active": true, "kinetic_energy": "O 58%, V 40%"}, {"frequency_cm-1": 69, "symmetry": "A″ (∥ b)", "relative_intensity": 0, "raman_active": true, "kinetic_energy": "O 48%, Hf 36%, V 15%"}, {"frequency_cm-1": 69, "symmetry": "A′ (⊥ b)", "relative_intensity": 0, "raman_active": true, "kinetic_energy": "O 60%, V 28%"}, {"frequency_cm-1": 75, "symmetry": "A″ (∥ b)", "relative_intensity": 0, "raman_active": true, "kinetic_energy": "O 57%, Hf 27%, V 17%"}, {"frequency_cm-1": 84, "symmetry": "A″ (∥ b)", "relative_intensity": 0, "raman_active": true, "kinetic_energy": "O 61%, V 36%"}, {"frequency_cm-1": 94, "symmetry": "A′ (⊥ b)", "relative_intensity": 2, "raman_active": true, "kinetic_energy": "O 49%, V 34%, Hf 17%"}, {"frequency_cm-1": 103, "symmetry": "A″ (∥ b)", "relative_intensity": 0, "raman_active": true, "kinetic_energy": "Hf 55%, O 32%"}, {"frequency_cm-1": 111, "symmetry": "A′ (⊥ b)", "relative_intensity": 3, "raman_active": true, "kinetic_energy": "O 64%, Hf 21%, V 15%"}, {"frequency_cm-1": 117, "symmetry": "A″ (∥ b)", "relative_intensity": 0, "raman_active": true, "kinetic_energy": "O 89%"}, {"frequency_cm-1": 123, "symmetry": "A′ (⊥ b)", "relative_intensity": 2, "raman_active": true, "kinetic_energy": "O 48%, Hf 45%"}, {"frequency_cm-1": 139, "symmetry": "A′ (⊥ b)", "relative_intensity": 0, "raman_active": true, "kinetic_energy": "O 81%"}, {"frequency_cm-1": 145, "symmetry": "A″ (∥ b)", "relative_intensity": 0, "raman_active": true, "kinetic_energy": "O 74%, V 20%"}, {"frequency_cm-1": 146, "symmetry": "A′ (⊥ b)", "relative_intensity": 4, "raman_active": true, "kinetic_energy": "O 79%"}, {"frequency_cm-1": 148, "symmetry": "A″ (∥ b)", "relative_intensity": 0, "raman_active": true, "kinetic_energy": "O 50%, Hf 44%"}, {"frequency_cm-1": 149, "symmetry": "A′ (⊥ b)", "relative_intensity": 0, "raman_active": true, "kinetic_energy": "O 64%, V 35%"}, {"frequency_cm-1": 169, "symmetry": "A″ (∥ b)", "relative_intensity": 0, "raman_active": true, "kinetic_energy": "O 72%, V 27%"}, {"frequency_cm-1": 176, "symmetry": "A″ (∥ b)", "relative_intensity": 0, "raman_active": true, "kinetic_energy": "O 73%, V 27%"}, {"frequency_cm-1": 180, "symmetry": "A′ (⊥ b)", "relative_intensity": 10, "raman_active": true, "kinetic_energy": "O 52%, Hf 26%, V 22%"}, {"frequency_cm-1": 187, "symmetry": "A″ (∥ b)", "relative_intensity": 15, "raman_active": true, "kinetic_energy": "O 57%, Hf 29%"}, {"frequency_cm-1": 195, "symmetry": "A′ (⊥ b)", "relative_intensity": 3, "raman_active": true, "kinetic_energy": "O 73%, V 23%"}, {"frequency_cm-1": 210, "symmetry": "A′ (⊥ b)", "relative_intensity": 6, "raman_active": true, "kinetic_energy": "O 65%, V 26%"}, {"frequency_cm-1": 212, "symmetry": "A″ (∥ b)", "relative_intensity": 7, "raman_active": true, "kinetic_energy": "O 59%, V 23%, Hf 18%"}, {"frequency_cm-1": 214, "symmetry": "A′ (⊥ b)", "relative_intensity": 11, "raman_active": true, "kinetic_energy": "O 70%, V 22%"}, {"frequency_cm-1": 225, "symmetry": "A″ (∥ b)", "relative_intensity": 0, "raman_active": true, "kinetic_energy": "O 79%, V 18%"}, {"frequency_cm-1": 234, "symmetry": "A′ (⊥ b)", "relative_intensity": 2, "raman_active": true, "kinetic_energy": "O 76%, V 22%"}, {"frequency_cm-1": 242, "symmetry": "A″ (∥ b)", "relative_intensity": 0, "raman_active": true, "kinetic_energy": "O 86%"}, {"frequency_cm-1": 249, "symmetry": "A′ (⊥ b)", "relative_intensity": 8, "raman_active": true, "kinetic_energy": "O 79%"}, {"frequency_cm-1": 250, "symmetry": "A″ (∥ b)", "relative_intensity": 0, "raman_active": true, "kinetic_energy": "O 82%, V 17%"}, {"frequency_cm-1": 259, "symmetry": "A′ (⊥ b)", "relative_intensity": 7, "raman_active": true, "kinetic_energy": "O 77%, V 20%"}, {"frequency_cm-1": 275, "symmetry": "A″ (∥ b)", "relative_intensity": 2, "raman_active": true, "kinetic_energy": "O 76%, V 24%"}, {"frequency_cm-1": 282, "symmetry": "A′ (⊥ b)", "relative_intensity": 0, "raman_active": true, "kinetic_energy": "O 91%"}, {"frequency_cm-1": 287, "symmetry": "A″ (∥ b)", "relative_intensity": 0, "raman_active": true, "kinetic_energy": "O 77%, V 20%"}, {"frequency_cm-1": 290, "symmetry": "A′ (⊥ b)", "relative_intensity": 0, "raman_active": true, "kinetic_energy": "O 86%"}, {"frequency_cm-1": 303, "symmetry": "A′ (⊥ b)", "relative_intensity": 0, "raman_active": true, "kinetic_energy": "O 82%"}, {"frequency_cm-1": 303, "symmetry": "A″ (∥ b)", "relative_intensity": 7, "raman_active": true, "kinetic_energy": "O 70%, V 27%"}, {"frequency_cm-1": 308, "symmetry": "A″ (∥ b)", "relative_intensity": 4, "raman_active": true, "kinetic_energy": "O 88%"}, {"frequency_cm-1": 313, "symmetry": "A″ (∥ b)", "relative_intensity": 2, "raman_active": true, "kinetic_energy": "O 87%"}, {"frequency_cm-1": 322, "symmetry": "A″ (∥ b)", "relative_intensity": 0, "raman_active": true, "kinetic_energy": "O 93%"}, {"frequency_cm-1": 325, "symmetry": "A′ (⊥ b)", "relative_intensity": 1, "raman_active": true, "kinetic_energy": "O 92%"}, {"frequency_cm-1": 331, "symmetry": "A′ (⊥ b)", "relative_intensity": 9, "raman_active": true, "kinetic_energy": "O 88%"}, {"frequency_cm-1": 342, "symmetry": "A″ (∥ b)", "relative_intensity": 0, "raman_active": true, "kinetic_energy": "O 86%"}, {"frequency_cm-1": 344, "symmetry": "A′ (⊥ b)", "relative_intensity": 2, "raman_active": true, "kinetic_energy": "O 76%, V 19%"}, {"frequency_cm-1": 361, "symmetry": "A″ (∥ b)", "relative_intensity": 0, "raman_active": true, "kinetic_energy": "O 72%, V 23%"}, {"frequency_cm-1": 363, "symmetry": "A′ (⊥ b)", "relative_intensity": 8, "raman_active": true, "kinetic_energy": "O 66%, V 30%"}, {"frequency_cm-1": 368, "symmetry": "A″ (∥ b)", "relative_intensity": 3, "raman_active": true, "kinetic_energy": "O 71%, V 25%"}, {"frequency_cm-1": 375, "symmetry": "A″ (∥ b)", "relative_intensity": 8, "raman_active": true, "kinetic_energy": "O 77%, V 22%"}, {"frequency_cm-1": 375, "symmetry": "A′ (⊥ b)", "relative_intensity": 9, "raman_active": true, "kinetic_energy": "O 79%, V 16%"}, {"frequency_cm-1": 377, "symmetry": "A′ (⊥ b)", "relative_intensity": 2, "raman_active": true, "kinetic_energy": "O 78%, V 21%"}, {"frequency_cm-1": 389, "symmetry": "A′ (⊥ b)", "relative_intensity": 0, "raman_active": true, "kinetic_energy": "O 78%, V 21%"}, {"frequency_cm-1": 430, "symmetry": "A″ (∥ b)", "relative_intensity": 0, "raman_active": true, "kinetic_energy": "O 64%, V 36%"}, {"frequency_cm-1": 446, "symmetry": "A″ (∥ b)", "relative_intensity": 15, "raman_active": true, "kinetic_energy": "O 51%, V 47%"}, {"frequency_cm-1": 455, "symmetry": "A′ (⊥ b)", "relative_intensity": 0, "raman_active": true, "kinetic_energy": "V 51%, O 49%"}, {"frequency_cm-1": 465, "symmetry": "A″ (∥ b)", "relative_intensity": 2, "raman_active": true, "kinetic_energy": "V 62%, O 38%"}, {"frequency_cm-1": 471, "symmetry": "A′ (⊥ b)", "relative_intensity": 0, "raman_active": true, "kinetic_energy": "V 67%, O 33%"}, {"frequency_cm-1": 536, "symmetry": "A′ (⊥ b)", "relative_intensity": 4, "raman_active": true, "kinetic_energy": "V 55%, O 44%"}, {"frequency_cm-1": 552, "symmetry": "A″ (∥ b)", "relative_intensity": 3, "raman_active": true, "kinetic_energy": "V 59%, O 41%"}, {"frequency_cm-1": 725, "symmetry": "A′ (⊥ b)", "relative_intensity": 100, "raman_active": true, "kinetic_energy": "O 74%, V 26%", "motion": "stretches V–O"}, {"frequency_cm-1": 733, "symmetry": "A″ (∥ b)", "relative_intensity": 47, "raman_active": true, "kinetic_energy": "O 77%, V 23%", "motion": "stretches V–O"}, {"frequency_cm-1": 754, "symmetry": "A″ (∥ b)", "relative_intensity": 71, "raman_active": true, "kinetic_energy": "O 73%, V 26%", "motion": "stretches V–O"}, {"frequency_cm-1": 760, "symmetry": "A′ (⊥ b)", "relative_intensity": 58, "raman_active": true, "kinetic_energy": "O 77%, V 23%", "motion": "stretches V–O"}, {"frequency_cm-1": 773, "symmetry": "A′ (⊥ b)", "relative_intensity": 76, "raman_active": true, "kinetic_energy": "O 66%, V 34%", "motion": "stretches V–O"}, {"frequency_cm-1": 788, "symmetry": "A″ (∥ b)", "relative_intensity": 48, "raman_active": true, "kinetic_energy": "O 68%, V 32%", "motion": "stretches V–O"}, {"frequency_cm-1": 796, "symmetry": "A′ (⊥ b)", "relative_intensity": 62, "raman_active": true, "kinetic_energy": "O 78%, V 22%", "motion": "stretches V–O"}, {"frequency_cm-1": 797, "symmetry": "A″ (∥ b)", "relative_intensity": 22, "raman_active": true, "kinetic_energy": "O 78%, V 21%", "motion": "stretches V–O"}, {"frequency_cm-1": 802, "symmetry": "A′ (⊥ b)", "relative_intensity": 97, "raman_active": true, "kinetic_energy": "O 67%, V 32%", "motion": "stretches V–O"}, {"frequency_cm-1": 820, "symmetry": "A″ (∥ b)", "relative_intensity": 35, "raman_active": true, "kinetic_energy": "O 67%, V 33%", "motion": "stretches V–O"}, {"frequency_cm-1": 827, "symmetry": "A′ (⊥ b)", "relative_intensity": 30, "raman_active": true, "kinetic_energy": "O 67%, V 33%", "motion": "stretches V–O"}, {"frequency_cm-1": 827, "symmetry": "A″ (∥ b)", "relative_intensity": 22, "raman_active": true, "kinetic_energy": "O 77%, V 23%", "motion": "stretches V–O"}, {"frequency_cm-1": 828, "symmetry": "A′ (⊥ b)", "relative_intensity": 37, "raman_active": true, "kinetic_energy": "O 77%, V 23%", "motion": "stretches V–O"}, {"frequency_cm-1": 906, "symmetry": "A″ (∥ b)", "relative_intensity": 0, "raman_active": true, "kinetic_energy": "O 93%", "motion": "stretches V–O"}, {"frequency_cm-1": 915, "symmetry": "A′ (⊥ b)", "relative_intensity": 4, "raman_active": true, "kinetic_energy": "O 98%", "motion": "stretches V–O"}, {"frequency_cm-1": 947, "symmetry": "A″ (∥ b)", "relative_intensity": 0, "raman_active": true, "kinetic_energy": "O 89%", "motion": "stretches V–O"}, {"frequency_cm-1": 1000, "symmetry": "A′ (⊥ b)", "relative_intensity": 0, "raman_active": true, "kinetic_energy": "O 88%", "motion": "stretches V–O"}, {"frequency_cm-1": 1026, "symmetry": "A″ (∥ b)", "relative_intensity": 0, "raman_active": true, "kinetic_energy": "O 78%, V 22%", "motion": "stretches V–O"}]}, "structure": {"cell": {"a": 14.562, "b": 7.153, "c": 10.452, "beta": 126.57}, "sites": [["Hf", "4a", 0, 0.2433, 0], ["V", "4a", 0.1284, 0.4064, 0.8181], ["V", "4a", 0.2543, 0.0413, 0.7553], ["V", "4a", 0.3645, 0.3987, 0.6746], ["O", "4a", 0.0259, 0.3536, 0.8425], ["O", "4a", 0.091, 0.4554, 0.1606], ["O", "4a", 0.1451, 0.0828, 0.1007], ["O", "4a", 0.2005, 0.192, 0.8217], ["O", "4a", 0.2467, 0.4907, 0.5038], ["O", "4a", 0.3242, 0.1715, 0.6953], ["O", "4a", 0.3497, 0.1072, 0.4005], ["O", "4a", 0.4042, 0.4695, 0.3333], ["O", "4a", 0.4708, 0.3779, 0.6549]], "relaxed_in": "r²SCAN+U (U = 1 eV on V)", "starting_structure": "a calculated one from the Alexandria database"}, "ground_state": {"method": "r²SCAN+U", "program": "dft", "energy_above_hull_meV_per_atom": 51, "magnetic_order": "ferromagnetic", "kind_of_order_is_decided_in_this_method": false}, "notes_on_the_results": {"notes": ["The second strongest line, at 802 cm⁻¹, is 97% as strong as the strongest, so a small error could make them change places.", "The Born charges, as means over directions and each element's atoms, are 7.47 for Hf, 4.20 for V and −2.23 for O. A line's dipole needn't follow from the mean Born charges, since their principal values run from 1.30 to 6.19 for V and from −6.48 to −0.22 for O.", "The remaining notes are on the crystal's structure and ground state.", "The magnetic order is undecided, since the lowest states are too close to rank with confidence."]}, "run_times": {"this_property": ["r²SCAN+U finite-difference Γ-point phonons with their ground state (26 atoms, 60 k-points, spin-polarised): 73 min on 16 vCPUs (AMD EPYC).", "r²SCAN+U single point with Berry-phase polarisation (26 atoms, 6×6×6 k-mesh, spin-polarised): 7.9 min on 16 vCPUs (AMD EPYC).", "r²SCAN+U single point with Berry-phase polarisation, 78 runs (26 atoms, 6×6×6 k-mesh, spin-polarised): 5.2 to 12 min each on 32 vCPUs (AMD EPYC), summing to 10 h.", "HSE06 single point (26 atoms, 24 k-points, spin-polarised): 15 min on 16 vCPUs (AMD EPYC).", "HSE06 DFPT permittivity and Born charges with their ground state (26 atoms, 24 k-points, spin-polarised): 2.8 h on 32 vCPUs (AMD EPYC).", "Together these used 439 vCPU-hours."]}}